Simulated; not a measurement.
{"formula": "Rb3K2BaBr6", "space_group": "C2/m", "property": "orbital make-up of the electronic states", "method": {"name": "r²SCAN+rVV10, with Löwdin's projections of the states", "program": "our DFT code", "known_error": "In our tests on 61 crystals, our DFT code and VASP agreed within 0.05 eV on a centre and 1 point on a share nine times in ten, but another choice of orbitals often changes a share by 10 to 60% of itself, and typically moves a centre by 0.1 eV, or by 0.3 for an early metal's d and 0.7 for a metal's p."}, "notes": ["Our DFT code projects the states on free atoms' orbitals, made orthogonal by Löwdin's method, and our own script averages over energy, so counts and shares are approximate.", "A shell's centre is the mean energy of the middle 80% of its filled states, over all its element's atoms, and its marks are the means around their 10% and 90% points. Its count includes its share of the bonds, so a formally empty shell has one too.", "Energies are from the Fermi level, and states are counted down to −17 eV. A shell may have gaps between its marks, so its centre is a mean and needn't be a level. Weight in a distant band can pull a mark far out, and the centre too.", "Densities of states are of both spins, and are converged to about 5%, except beside narrow peaks and in dips. Those at the Fermi level are averaged over about 0.1 eV, so beside a steep edge they take in its tail.", "The empty d shells of Rb and K aren't projected on, though those of Ca, Sr and Ba are. So the other atoms' figures take in part of that weight, and can read up to about a fifth higher than they would beside one of those three.", "The empty d shell of Ba is projected on for the shares, and not for the counts.", "The d shell of Ba is wide enough to take in part of the neighbours' states, so its weight at the Fermi level can be too high.", "These states are calculated without spin–orbit coupling, which would split Ba 5p, Br 4p and Rb 4p."], "caution": "Some of these results are doubtful; see the notes after them.", "values": {"filled_shells": {"Rb 4p": {"electrons_per_atom": 6.0, "centre_eV": -14.18, "lower_mark_eV": -14.3, "upper_mark_eV": -14.1}, "K 3p": {"electrons_per_atom": 5.8, "centre_eV": -16.85, "lower_mark_eV": -16.9, "upper_mark_eV": -16.8}, "Ba 5p": {"electrons_per_atom": 5.8, "centre_eV": -15.85, "lower_mark_eV": -15.9, "upper_mark_eV": -15.8}, "Br 4p": {"electrons_per_atom": 5.8, "centre_eV": -6.03, "lower_mark_eV": -6.5, "upper_mark_eV": -5.7}}, "states_at_the_fermi_level_per_eV_per_atom": 0.3, "mean_states_per_eV_per_atom_in_ranges_from_the_fermi_level": {"−1.5 to 0 eV": 0.056, "−0.3 to 0 eV": 0.21, "0 to 0.3 eV": 0.43, "0 to 1.5 eV": 0.6}, "shares_at_the_fermi_level_percent": {"Ba 5d": 52, "Br 4p": 4, "the rest": 43}, "states_at_the_fermi_level_per_eV_per_atom_of_its_element": {"Ba 5d": 1.87, "Br 4p": 0.026}}, "structure": {"cell": {"a": 20.886, "b": 4.618, "c": 9.847, "beta": 104.1}, "sites": [["Rb", "2a", 0, 0, 0], ["Rb", "4i", 0.332, 0, 0.6701], ["K", "4i", 0.3319, 0, 0.1615], ["Ba", "2c", 0, 0, 0.5], ["Br", "4i", 0.1613, 0, 0.5896], ["Br", "4i", 0.1694, 0, 0.0759], ["Br", "4i", 0.4972, 0, 0.2539]], "relaxed_in": "r²SCAN+rVV10", "starting_structure": "a calculated one from the Alexandria database"}, "ground_state": {"method": "r²SCAN+rVV10", "program": "our DFT code", "energy_above_hull_meV_per_atom": 57, "magnetic_order": "none"}, "notes_on_the_results": {"notes": ["Within 1.5 eV of the Fermi level the density of states, per eV and atom and averaged over about 0.1 eV, is highest (1.20) at the upper end of that range. Unaveraged, it is under 0.002, as in a gap or a very light band, from about −5.39 to −0.74 eV.", "The rest of the states lies in shells that aren't named, such as most elements' outer s, or in no orbital, as between the atoms. At the Fermi level it is so large that the named shells are a poor description. Most metals' empty p shells aren't projected on, so their neighbours' counts and shares take in part of that weight.", "The remaining notes are on the crystal's structure and ground state.", "The ground state's Fermi level lies about 0.7 eV above a gap of about 4.7 eV, with 1 electron between them for every 12 atoms."]}, "run_times": {"this_property": ["Our DFT code, r²SCAN+rVV10 single point with density of states, 2 runs (12 atoms, 256 k-points, 1,575-point k-mesh for the density of states): 2.2 to 2.3 min each on 16 vCPUs (Intel Xeon).", "Of these, the runs added for the analysis of the shells (methods run: r²SCAN+rVV10) used 37 vCPU-minutes.", "Of these, the runs added for the analysis of the Fermi level (methods run: r²SCAN+rVV10) used 35 vCPU-minutes.", "A calculation may also rest on runs that weren't added for it."]}}